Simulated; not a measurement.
{"film": "amorphous In–Zn oxide (In:Zn = 1:3)", "defect": "an oxygen vacancy", "method": "Plane-wave PAW DFT in VASP 6.6.1, with the potentials In_d, Ga_d_GW, Zn, O and H, at 450 eV, in a periodic amorphous cell of about 72 metal atoms, made self-consistent at the one k-point (¼, ¼, ¼). Each run begins with a rough one in PBEsol, which in a charged cell gives a BRMIX warning, as it starts from neutral atoms. Every run is a single point at a structure that r²SCAN relaxed in our DFT code, in a cell that a learned potential had quenched. A defect's structure is a minimum from a search about one site. It needn't be the lowest there, nor its charge the stable one. The cell has one defect for about 100 O, and a uniform background cancels any charge. Its O are matched to the perfect film's by the least movement, which also names any vacant site, and a distance from the defect is from the nearest of that site and its H. The O K edge is the absorption of X-rays by one O's 1s electron, in the dipole approximation, as the mean of three polarisations. The cell is made self-consistent, without spin, with a whole 1s electron or half of one taken from that O and from the cell, in the meta-GGA r²SCAN or LAK. With that density held, the empty levels are found at four special k-points. A line's energy is its level, plus the cost in total energy of the whole hole in the same functional, plus one constant for each method, which puts crystalline ZnO's highest peak at 537.6 eV, the median of seven published spectra, which span 1.1 eV. Lines are Gaussians, 1 eV wide at half height, and there are no vibrations or excitations of a second electron. Everything is for 528 to 548 eV. The edge is where the cross-section first reaches 0.25 Mb, the mean energy is weighted by it, and a peak is a maximum that stands out by 3% of the highest. An initial-state shift is the depth of r²SCAN's 1s level with no hole, less the mean in the perfect cell. For that, the levels of the half of the atoms that lie furthest from the defect are aligned with the perfect cell's. The O is the hydroxyl's, or at a vacancy the one within 4 Å whose level the vacancy changes most, up or down. It's compared with the O at the same site of the perfect film. A film's spectrum would be the mean over all its O. The initial-state shifts aren't corrected for the charged defect's periodic images or background. In, Ga and Zn count as bonded to O within 2.65, 2.35 and 2.5 Å, and to H within 2.45, 2.2 and 2.25, and H to O within 1.3.", "film's_making": "The film is modelled by 7 cubic, periodic and stoichiometric cells of 153 atoms, with no surface and no hydrogen of their own. A learned potential cooled each from a melt, at 30 K/ps from 1,900 to 700 K, at no pressure. Most compositions were cooled more slowly, but those like this one then tend to crystallise. 3 more of this film's cells were dropped for beginning to crystallise. r²SCAN relaxed the cells to zero pressure, though a cube keeps a shear stress of about 1 GPa, and aged them: it put a vacancy (neutral, and +2) or a proton at each O, or a hydride beside each metal atom, relaxed, undid that and relaxed again, and kept any form that was over 0.04 eV lower with no O–O or metal–metal bond. A wider search can still find lower ones. A sputtered or ALD film isn't made so, and its structure may differ.", "known_errors": "At three sites in r²SCAN with a whole hole, a 3×3×3 mesh in place of the four k-points changed the cross-section by 1% on average, and moved the edge and peaks by at most 0.1 eV, though a faint peak can come or go. No larger cell was tried, and no second code has repeated a spectrum.", "lab_check": "Six measured peaks of crystalline β-Ga₂O₃, In₂O₃ and Mg(OH)₂ were compared with our nearest ones. On the scale that we had fixed beforehand, from the highest peaks of ZnO and MgO, r²SCAN's with a whole hole were 1.0 eV off on average, or 30% of the peaks' spacing, which misses our bar of 15%. That matched different peaks of MgO, so after seeing the spectra we set the scale here on ZnO alone. On it the miss is 0.5 eV (15%) with a whole hole in either functional, which is no fresh test. Half a hole does as well on the oxides, but gives no separate first peak in the hydroxide. The heights weren't checked, and we found no measured spectrum of a film like these or of a defect.", "series": "O K edges: oxygen vacancies in amorphous In–Zn oxide (In:Zn = 1:3)", "cell": {"name": "cell 4, site 77", "atoms_with_no_defect": "In18 Zn54 O81", "side_Å": 12.36, "film's_density_g/cm³": 6.03}, "charge": "+2", "metals_about_the_vacant_site_in_the_perfect_film": "InZn3", "atoms_within_4_Å_of_the_defect_or_described_below,_by_their_numbers_in_this_cell,_xyz_in_Å": "the vacant site: 0.00 0.00 0.00; Zn 68: -0.98 1.74 -0.64; In 4: 0.76 1.15 1.69; Zn 39: -1.65 -1.53 -0.30; Zn 47: 1.55 -1.61 -0.95; O 134: -1.27 1.61 1.37; O 95: -2.14 0.06 -1.33; O 111: 0.88 -0.89 2.24; O 80: 1.09 2.45 0.02; O 112: -0.13 -2.55 -0.94; O 116: 2.08 0.02 -1.84; O 126: -0.35 2.03 -2.44; In 12: 2.99 1.43 -0.57; Zn 20: 0.75 0.49 -3.25; O 88: -2.58 -1.97 1.30; O 84: 3.03 -1.74 0.22; O 140: 2.94 1.14 1.58; Zn 27: -1.97 -0.85 -3.03; O 124: -0.14 -1.22 -3.64; In 6: 3.08 -0.96 2.17; O 120: -2.56 2.94 -0.83", "about_this_form": ["A wider search in r²SCAN has since found a lower form at this site and charge.", "The film doesn't go back once this defect is undone, so its changes include a lasting rearrangement."], "O": "atom 95", "is": "the most changed O within 4 Å", "neighbours_(and_how_many_O_each_metal_has)": "Zn at 1.94 Å (4 O), Zn at 1.96 Å (3 O), Zn at 2.16 Å (5 O), In at 2.27 Å (6 O)", "from_the_defect_Å": 2.52, "in_the_perfect_film": "Zn at 1.99 Å (5 O), Zn at 2.04 Å (4 O), Zn at 2.08 Å (4 O), In at 2.19 Å (6 O)", "moved_from_there_Å": 0.65, "initial-state_shift_in_r²SCAN_eV": 0.18, "of_which_the_change_from_the_perfect_film_eV": 0.71, "absorption_in_the_perfect_film": {"cross-section_in_Mb_at_every_0.5_eV_from_528_eV": {"r²SCAN, whole hole": "0.00 0.00 0.00 0.00 0.02 0.05 0.12 0.23 0.37 0.58 0.86 0.96 0.85 0.76 0.70 0.65 0.68 0.81 0.88 0.79 0.73 0.74 0.70 0.61 0.55 0.48 0.47 0.45 0.40 0.38 0.36 0.36 0.42 0.47 0.49 0.47 0.39 0.36 0.37 0.36 0.36", "r²SCAN, half a hole": "0.00 0.00 0.01 0.02 0.05 0.11 0.19 0.26 0.37 0.59 0.86 0.96 0.90 0.83 0.74 0.68 0.74 0.95 1.02 0.96 0.94 0.96 0.88 0.78 0.68 0.64 0.61 0.54 0.50 0.43 0.40 0.45 0.52 0.57 0.60 0.52 0.47 0.45 0.44 0.43 0.42", "LAK, whole hole": "0.00 0.00 0.00 0.00 0.02 0.06 0.13 0.24 0.39 0.62 0.88 0.92 0.79 0.72 0.67 0.62 0.67 0.79 0.83 0.74 0.69 0.69 0.66 0.59 0.53 0.47 0.46 0.44 0.38 0.37 0.35 0.36 0.42 0.46 0.47 0.45 0.38 0.35 0.36 0.35 0.35"}, "peaks_in_eV_(and_Mb)": {"r²SCAN, whole hole": "533.4 (0.96), 536.9 (0.88), 545.1 (0.49)", "r²SCAN, half a hole": "533.4 (0.96), 536.9 (1.03), 544.9 (0.60)", "LAK, whole hole": "533.3 (0.94), 536.9 (0.84), 545.1 (0.47)"}, "edge_eV": {"r²SCAN, whole hole": 531.58, "r²SCAN, half a hole": 531.4, "LAK, whole hole": 531.54}, "mean_energy_eV": {"r²SCAN, whole hole": 538.58, "r²SCAN, half a hole": 538.77, "LAK, whole hole": 538.55}}, "absorption_with_the_defect": {"cross-section_in_Mb_at_every_0.5_eV_from_528_eV": {"r²SCAN, whole hole": "0.00 0.00 0.00 0.00 0.00 0.02 0.08 0.22 0.44 0.65 0.86 1.11 1.11 0.90 0.75 0.68 0.65 0.72 0.77 0.71 0.63 0.67 0.70 0.56 0.45 0.45 0.43 0.39 0.38 0.39 0.36 0.31 0.30 0.33 0.38 0.42 0.42 0.39 0.40 0.44 0.43", "r²SCAN, half a hole": "0.00 0.00 0.00 0.00 0.02 0.06 0.15 0.29 0.42 0.57 0.86 1.15 1.16 0.99 0.86 0.77 0.81 0.94 0.95 0.82 0.81 0.93 0.86 0.67 0.61 0.59 0.52 0.50 0.51 0.47 0.40 0.36 0.37 0.41 0.45 0.46 0.43 0.44 0.49 0.49 0.46", "LAK, whole hole": "0.00 0.00 0.00 0.00 0.01 0.03 0.10 0.27 0.49 0.67 0.89 1.10 1.04 0.82 0.69 0.65 0.63 0.69 0.74 0.68 0.61 0.66 0.69 0.54 0.43 0.43 0.42 0.38 0.37 0.37 0.34 0.31 0.30 0.33 0.37 0.41 0.41 0.38 0.39 0.44 0.43"}, "peaks_in_eV_(and_Mb)": {"r²SCAN, whole hole": "533.7 (1.15), 536.9 (0.77), 538.8 (0.71), 545.7 (0.42)", "r²SCAN, half a hole": "533.7 (1.19), 536.8 (0.97), 538.6 (0.94), 545.3 (0.46), 547.3 (0.50)", "LAK, whole hole": "533.6 (1.12), 536.9 (0.74), 538.8 (0.70), 545.8 (0.42)"}, "edge_eV": {"r²SCAN, whole hole": 531.57, "r²SCAN, half a hole": 531.38, "LAK, whole hole": 531.46}, "mean_energy_eV": {"r²SCAN, whole hole": 538.38, "r²SCAN, half a hole": 538.51, "LAK, whole hole": 538.34}}, "change_from_the_perfect_film_eV": {"edge": {"r²SCAN, whole hole": -0.01, "r²SCAN, half a hole": -0.02, "LAK, whole hole": -0.08}, "mean energy": {"r²SCAN, whole hole": -0.2, "r²SCAN, half a hole": -0.26, "LAK, whole hole": -0.21}}, "run_times": ["r²SCAN ground state, with core levels and field gradients, in VASP, 2 runs (152 to 153 atoms): 417 to 445 s each on 16 vCPUs (AMD EPYC).", "r²SCAN single point with a core hole, and its absorption at that density, in VASP, 2 runs (152 to 153 atoms): 1,572 to 1,898 s each on 16 vCPUs (Intel Xeon).", "r²SCAN single point with half a core hole, and its absorption at that density, in VASP, 2 runs (152 to 153 atoms): 1,217 to 1,418 s each on 16 vCPUs (AMD EPYC).", "LAK single point with a core hole, and its absorption at that density, in VASP, 2 runs (152 to 153 atoms): 1,248 to 1,925 s each on 16 vCPUs (Intel Xeon).", "LAK ground state, with core levels and field gradients, in VASP, 2 runs (152 to 153 atoms): 321 to 448 s each on 16 vCPUs (AMD EPYC)."]}